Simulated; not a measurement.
{"what": "The passage of one Ru atom through graphene with a six-atom hole (one ring) whose 6 rim atoms are replaced by N.", "series": ["Metals through graphene with a six-atom hole (one ring) whose 6 rim atoms are replaced by N (the metal changes)", "Ru through openings in graphene (the opening changes)"], "method": "Plane-wave PAW DFT in our DFT code, with a smooth cutoff about 510 eV, Gaussian smearing of 0.05 eV, a dipole correction and a search for lower electronic states at each minimum and top. Structures, and every value that names no other method, are from r²SCAN+rVV10 on a shifted 2×2 k-mesh, at its own lattice constant. The values of HSE06+rVV10, rev-vdW-DF2, RPBE are single points at those structures, and not their own minima or saddles. HSE06's rVV10 has our DFT code's own fitted damping. RPBE has no dispersion. Each value under energies includes the change that r²SCAN+rVV10 gave on a shifted 4×4 k-mesh. The periodic cell is neutral, with one guest, and the sheet free-standing, with no substrate, metal film or field. Energies are static, with no zero-point or thermal terms, and with collinear spin and no spin–orbit coupling.", "search": "The learned potential PET-MAD-S 1.6 proposed the structures: it dropped the atom on up to ten spots of each face (or of one, where they're alike) and put it at 16 random places in the sheet, all within 3.4 Å of the defect's middle. The minima and tops given here were then relaxed in r²SCAN+rVV10, with every atom free and the cell fixed, the tops by a climbing elastic band. The atom was also dropped into the widest channel in r²SCAN+rVV10 itself. The path is the lowest over all those hops, which may be joined through copies by symmetry. Hops that looked far lower than the highest weren't climbed. No path was tried on which the atom stays behind in place of one of the sheet's, so a lower route may exist.", "lab_check": "The barriers are unchecked, as we found no measured one for a metal's passage through a known opening. Against related measurements, mostly on supported sheets or bulk crystals, r²SCAN+rVV10 missed two of our marks. Taking a top under the free atom's energy plus 0.3 eV as passable, it gave 4 of 5 reported outcomes (3 of them inferred with DFT's help), but not the only one that was blocked, Au at bilayer silica. For K on graphene it gave a binding 46% (0.46 eV) stronger, and a height just over 7% lower, than those on graphite, against marks of 25% and 7%. It met our marks on 6 bond lengths in graphene's holes (1.2% off on average; 4 are EXAFS fits of N-doped carbon powders) and on adatoms' sites and magnetism (5 of 6 right, but not Co's site).", "known_errors": "The search can miss a lower path or minimum. A second one, with other random starts and twice the effort, moved 5 of 58 random cases' barriers by over 0.1 eV: one down by 0.4 eV (53%), and four up by 8 to 14%. Another learned potential led DFT to a barrier over 0.1 eV lower in 2 of 27 (by 4 to 5%), and to such a deeper minimum in 1 of 28 (by 7% of its binding). Cells about twice as large moved 10 barriers by 0.05 eV on average (1.5% of their mean, but 45% of the smallest), and their binding energies by up to 7%, though the cases that depend most on the k-mesh weren't among them. In 4 cases VASP, on the same structures, differed by up to 0.02 eV in the barrier (at most 8%) and up to 0.13 eV in the binding energy (29% of that one).", "definitions": "A minimum counts if the guest has pulled none of the sheet's atoms from its place and lies within 4.2 Å of the defect's axis, or else only where no other was found. A landing is the lowest such one that an atom dropped from that side relaxed into, which can lie within the sheet, or at which the proposed paths stopped at over 0.5 Å from the middle on that side, if the way from there has the same top. A barrier is the path's top over that landing, so it leaves out the energy to get away again afterwards. The binding energy is the free atom's and the empty sheet's, less that of the deepest minimum that counts, which needn't lie on the path. A height is over the sheet's middle plane, as that lies about the atom. The solid metal is hcp Ru.", "empty_sheet": {"cell": "C60N6", "unstrained_lattice_constant_A": 2.455, "faces_are_alike": true, "widest_straight_channel_radius_to_the_nuclei_A": 2.84, "buckling_A": 0.01, "cell_moment_muB": {"r²SCAN+rVV10": 0.0, "HSE06+rVV10": 0.0, "rev-vdW-DF2": 0.0, "RPBE": 0.0}, "work_function_of_the_upper_face_eV": 4.77, "about": "This is the lowest form that was found from starts near the plain cut. One whose atoms have hopped to other sites could be lower.", "largest_move_as_the_opening_relaxed_A": 0.07}, "free_atom_moment_muB": {"r²SCAN+rVV10": 4.0, "HSE06+rVV10": 4.0, "rev-vdW-DF2": 4.0, "RPBE": 4.0}, "outcome": "From above the atom relaxes as far as it does from below, so no barrier was found on the way in. What holds it back is the depth of its minimum. In r²SCAN+rVV10 the opening holds the atom 3.2 eV more tightly than the perfect sheet does, so getting away costs more than passing.", "energies": {"barrier_from_above_eV": {"r²SCAN+rVV10": 0.0}, "binding_energy_eV": {"r²SCAN+rVV10": 4.69, "HSE06+rVV10": 4.27, "rev-vdW-DF2": 5.1, "RPBE": 4.1}, "deepest_minimum_over_the_solid_metal_eV": {"r²SCAN+rVV10": 1.98}, "deepest_minimum_over_an_adatom_on_the_perfect_sheet_eV": {"r²SCAN+rVV10": -3.25, "HSE06+rVV10": -2.91, "rev-vdW-DF2": -3.27, "RPBE": -3.18}}, "agreement": {"binding_energy": "The 4 functionals span 1.00 eV (21% of r²SCAN+rVV10's value), and agree on the sign."}, "landing_from_above": {"height_A": 0.0, "nearest_neighbours_A": {"N": [2.29, 2.31]}, "guest_hirshfeld_moment_muB": 3.1, "guest_bader_charge_e": 0.97, "largest_move_of_a_sheet_atom_A": 0.04, "cell_moment_muB": {"r²SCAN+rVV10": 3.97, "HSE06+rVV10": 4.0, "rev-vdW-DF2": 3.88, "RPBE": 3.86}, "about_the_moments": "On the finer k-mesh r²SCAN+rVV10 gives the cell 3.41 μB, so these moments, and the splitting of any levels, come partly from the coarser one.", "work_function_of_the_upper_face_eV": 3.98}, "deepest_minimum": {"height_A": -0.0, "nearest_neighbours_A": {"N": [2.0, 2.01]}, "guest_hirshfeld_moment_muB": 1.37, "guest_bader_charge_e": 0.91, "largest_move_of_a_sheet_atom_A": 0.07, "cell_moment_muB": {"r²SCAN+rVV10": 1.98, "HSE06+rVV10": 2.0, "rev-vdW-DF2": 0.32, "RPBE": 1.87}, "about_the_moments": "On the finer k-mesh r²SCAN+rVV10 gives the cell 1.44 μB, so these moments, and the splitting of any levels, come partly from the coarser one.", "work_function_of_the_upper_face_eV": 4.01}, "structures": {"about": "Cartesian positions in Å, from r²SCAN+rVV10, of the guest and of 24 of the sheet's atoms about its way.", "cell": [[14.728, 0.0, 0.0], [-7.364, 12.755, 0.0], [0.0, 0.0, 14.0]], "empty": ["C -1.16 3.50 0.00", "N 0.00 2.84 0.00", "C 2.45 -2.76 0.00", "C 3.66 -3.53 0.00", "N 2.46 -1.42 0.00", "N 2.46 1.42 -0.01", "C 3.62 0.74 -0.01", "C 1.16 3.50 -0.01", "C 2.45 2.76 -0.01", "C 3.62 -0.74 -0.01", "C 4.89 -1.41 -0.01", "C 4.89 1.41 -0.01", "C -3.67 -3.53 0.00", "C -3.62 0.74 0.01", "C -1.22 -4.94 0.01", "C -2.45 -2.76 0.01", "C -1.16 -3.50 0.01", "C -3.62 -0.74 0.01", "N -2.46 -1.42 0.01", "N -2.46 1.42 0.00", "C -2.45 2.76 0.00", "C 1.22 -4.94 0.00", "N 0.00 -2.84 0.00", "C 1.16 -3.50 0.00"], "landing_from_above": ["Ru 0.29 -0.53 0.00", "C -1.17 3.50 0.00", "N 0.00 2.83 0.00", "C 2.44 -2.78 0.00", "C 3.66 -3.53 0.00", "N 2.42 -1.42 0.00", "N 2.43 1.40 0.01", "C 3.61 0.73 0.00", "C 1.16 3.50 0.00", "C 2.43 2.75 0.00", "C 3.61 -0.73 0.00", "C 4.87 -1.41 0.00", "C 4.88 1.41 0.00", "C -3.66 -3.52 0.00", "C -3.61 0.74 0.00", "C -1.22 -4.92 0.00", "C -2.44 -2.76 0.00", "C -1.17 -3.49 0.00", "C -3.60 -0.73 0.00", "N -2.42 -1.41 0.00", "N -2.45 1.42 0.00", "C -2.45 2.76 0.00", "C 1.22 -4.94 0.00", "N 0.01 -2.80 0.00", "C 1.19 -3.51 0.00"], "deepest_minimum": ["Ru 0.48 -0.83 0.00", "C -1.17 3.50 0.00", "N 0.00 2.84 0.00", "C 2.45 -2.83 0.00", "C 3.67 -3.54 0.00", "N 2.39 -1.44 0.00", "N 2.42 1.40 0.00", "C 3.60 0.73 0.00", "C 1.16 3.50 0.00", "C 2.43 2.75 0.00", "C 3.59 -0.73 0.00", "C 4.86 -1.41 0.00", "C 4.87 1.40 0.00", "C -3.65 -3.52 0.00", "C -3.61 0.75 0.00", "C -1.21 -4.91 0.00", "C -2.43 -2.75 0.00", "C -1.17 -3.48 0.00", "C -3.60 -0.73 0.00", "N -2.42 -1.40 0.00", "N -2.46 1.42 0.00", "C -2.45 2.76 0.00", "C 1.23 -4.95 0.00", "N 0.05 -2.79 0.00", "C 1.22 -3.54 0.00"]}, "run_times": ["relaxation with r²SCAN+rVV10 in our DFT code (2 atoms): 4 s on 8 vCPUs (AMD EPYC).", "starting structures, relaxed by the learned potential PET-MAD-S 1.6 (66 atoms): 56 s on 4 vCPUs (AMD EPYC).", "r²SCAN+rVV10 relaxations in our DFT code, with searches for lower electronic states, 8 runs (66 to 67 atoms): 59 to 592 s each on 16 vCPUs (AMD EPYC).", "a search for resting places and paths, by the learned potential PET-MAD-S 1.6 (67 atoms): 139 s on 8 vCPUs (AMD EPYC).", "single points in our DFT code, with searches for lower electronic states, by r²SCAN+rVV10, rev-vdW-DF2, RPBE, 4 runs (1 to 67 atoms): 44 to 490 s each on 16 vCPUs (AMD EPYC).", "HSE06+rVV10 single point in our DFT code, started from r²SCAN+rVV10's, with searches for lower electronic states, 4 runs (1 to 67 atoms): 16 to 45 s each on one H200.", "r²SCAN+rVV10 relaxation of the solid metal in our DFT code (2 atoms): 12 s on 8 vCPUs (AMD EPYC)."]}